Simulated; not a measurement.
{"formula": "CaAu8Zn2", "space_group": "C2/m", "property": "relaxed structure and formation energy", "method": {"name": "r²SCAN", "program": "dft", "known_error": "On alloys and other crystals with few anions or none in our tests, it missed measured formation enthalpies by 0.05 eV per atom and volumes by 1.5% on average. Its competing phases and elements may have used any of our builds. Put on one zero, their energies agreed within 0.13 meV per atom in nine of ten, but about one magnetic run in fifty ended in another state."}, "notes": ["A learned potential took the relaxation's first steps, and DFT finished it. No distortion of lower symmetry was looked for, except any that an order of spins or orbitals brings, so the crystal may be unstable against one.", "The values with spin–orbit coupling rest on a further run, with no atom moved. All the others leave it out.", "The hull is built from a list of measured and predicted phases of these elements, in the same method. Most of those were relaxed by a learned potential and then loosely by DFT, which in a few left the potential's cell as it was.", "In our tests the cohesive energies of 22 transition metals missed by 0.4 eV per atom on average, and a compound carries its elements' errors in proportion.", "The states at the Fermi level are averaged over about 0.1 eV.", "A label such as Au1 counts that element's sites, in the structure's order.", "The formation energy is relative to fcc Ca, fcc Au and hcp Zn.", "Our list of phases has no other structure of this formula, so none was compared."], "structure": {"cell": {"a": 15.179, "b": 3.953, "c": 6.933, "beta": 110.38}, "sites": [["Ca", "2a", 0, 0, 0], ["Au", "4i", 0.1031, 0, 0.4644], ["Au", "4i", 0.1791, 0, 0.9246], ["Au", "4i", 0.341, 0, 0.7618], ["Au", "4i", 0.4568, 0, 0.2815], ["Zn", "4i", 0.2854, 0, 0.3316]], "relaxed_in": "r²SCAN", "before_relaxation": {"source": "a calculated one from the Alexandria database", "space_group": "C2/m", "cell": {"a": 14.94, "b": 4.168, "c": 6.849, "beta": 110.06}, "sites": [["Ca", "2a", 0, 0, 0], ["Au", "4i", 0.1047, 0, 0.4676], ["Au", "4i", 0.1818, 0, 0.9237], ["Au", "4i", 0.3471, 0, 0.773], ["Au", "4i", 0.455, 0, 0.2783], ["Zn", "4i", 0.2794, 0, 0.3414]]}}, "values": {"formation_energy_eV_per_atom": -0.305, "energy_above_hull_meV_per_atom": 39, "cohesive_energy_eV_per_atom": 3.25, "band_gap_eV": 0.0, "states_at_fermi_level_per_eV_per_atom": 0.21, "unenhanced_sommerfeld_coefficient_mJ_per_K2_per_mol_of_atoms": 0.5, "density_g_per_cm3": 14.88, "volume_Å3_per_atom": 17.72, "magnetic_order": "none", "formation_energy_with_spin_orbit_eV_per_atom": -0.306, "band_gap_with_spin_orbit_eV": 0.0, "states_at_fermi_level_with_spin_orbit_per_eV_per_atom": 0.22, "dimensions_of_bonding": 3, "is_polar": false, "nearest_neighbours_Å": {"Au–Zn": 2.66, "Ca–Au": 2.94}, "neighbours": {"Ca": "12 Au at 2.94 to 3.11 Å [cuboctahedron]", "Au1": "3 Zn (2 at 2.66 and 1 at 3.21 Å), 8 Au at 2.83 to 3.33 Å and 1 Ca at 3.05 Å", "Au2": "3 Zn (1 at 2.72 and 2 at 2.83 Å), 8 Au at 2.84 to 3.04 Å and 1 Ca at 2.94 Å [cuboctahedron]", "Au3": "3 Zn (2 at 2.67 and 1 at 2.80 Å), 8 Au at 2.83 to 3.48 Å and 2 Ca at 3.11 Å", "Au4": "1 Zn at 2.74 Å, 9 Au at 2.85 to 3.42 Å and 2 Ca at 3.01 Å", "Zn": "10 Au (9 at 2.66 to 2.83 and 1 at 3.21 Å)"}, "shortest_distances_of_other_pairs_Å": {"Zn–Zn": 3.5, "Ca–Ca": 3.95}, "lowest_mixture_of_other_formulas": [{"formula": "Ca2Au9Zn3", "space_group": "C2/c", "share_of_atoms": 0.424, "formation_energy_eV_per_atom": -0.488, "structure_is_from": "Alexandria"}, {"formula": "Au3Zn", "space_group": "Cmce", "share_of_atoms": 0.364, "formation_energy_eV_per_atom": -0.149, "structure_is_from": "the Materials Project"}, {"formula": "CaAu6", "space_group": "C2/c", "share_of_atoms": 0.212, "formation_energy_eV_per_atom": -0.388, "structure_is_from": "OQMD"}], "energy_above_that_mixture_meV_per_atom": 39}, "notes_on_the_results": {"notes": ["No lower state came from starting with parallel spins."]}, "run_times": {"relaxation_and_ground_state": ["The learned potential PET-MAD, first guess at the structure, which DFT may not use (11 atoms): 18 s on 4 vCPUs (AMD EPYC).", "r²SCAN single point, 2 runs (11 atoms): 17 s (48 k-points, spin-polarised) and 17 s (160 k-points, light settings) on 4 vCPUs (AMD EPYC).", "r²SCAN single point, 3 runs (11 atoms): from 10 s to 11 s (both of those: 160 k-points, spin-polarised, light settings) on 16 vCPUs (AMD EPYC), summing to 31 s.", "r²SCAN relaxation, 2 runs (11 atoms): 13 s (200 k-points, 5 steps) and 28 s (450 k-points, 6 steps) on 16 vCPUs (AMD EPYC).", "r²SCAN single point with band energies (11 atoms, 240 k-points, bands at 333 k-points): 15 s on 16 vCPUs (Intel Xeon).", "r²SCAN single point with density of states (11 atoms, 135 k-points, 1,080-point k-mesh for the density of states): 11 s on 16 vCPUs (AMD EPYC).", "r²SCAN+SOC single point with density of states (11 atoms, 135 k-points, 1,080-point k-mesh for the density of states): 80 s on 16 vCPUs (AMD EPYC).", "Together these used 51 vCPU-minutes."]}}